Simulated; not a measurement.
{"formula": "CoSBr", "space_group": "Pmmn", "property": "magnetic ground state among collinear orders", "method": {"name": "r²SCAN+rVV10", "program": "dft", "known_error": "On insulators without a U in our tests, it told rightly whether a magnet has a net moment or is an antiferromagnet in 124 of 135, missed measured ordered moments by 0.4 μB on average, and gave an order to 9 of 22 that really have none. Its competing phases and elements may have used any of our builds. Put on one zero, their energies agreed within 0.13 meV per atom in nine of ten, but about one magnetic run in fifty ended in another state."}, "caution": "Some of these results are doubtful; see the notes after them.", "values": {"magnetic_order": "none", "kind_of_order_is_decided_in_this_method": true, "net_moment_μB_per_formula_unit": 0.0}, "structure": {"origin_choice": 2, "cell": {"a": 3.374, "b": 4.405, "c": 7.898}, "sites": [["Co", "2a", 0.25, 0.25, 0.1227], ["S", "2b", 0.25, 0.75, 0.0612], ["Br", "2b", 0.25, 0.75, 0.6612]], "relaxed_in": "r²SCAN+rVV10", "starting_structure": "a calculated one, made by putting other elements into a structure from the Materials Project or the Crystallography Open Database and relaxing it with the learned potential PET-OMat"}, "ground_state": {"method": "r²SCAN+rVV10", "program": "dft", "energy_above_hull_meV_per_atom": 63}, "notes_on_the_results": {"notes": ["No lower state came from starting with parallel or opposed spins.", "In r²SCAN+rVV10, a gap as narrow as this crystal's is often half the real one, or less."]}}